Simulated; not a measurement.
{"step": "SiHCl3* → SiHCl2* + Cl*", "covered_by": "CH2CHCH2*, 4 in the cell, or 3.4 a nm²", "face": "CoSi(100)", "about": "Part of a network of reactions for the thermal atomic layer deposition of CoSi on itself. The slab was cut from the crystal at rev-vdW-DF2's lattice (a = 4.419 Å), and is 7.5 Å thick, with its lowest 50% of atoms held and Co and Si outermost. In rev-vdW-DF2 it had the lowest surface energy, by only 1 to 3%, of 29 endings of 6 low-index faces that aren't polar, each in its smallest cell, at chemical potentials midway between those of the film's equilibria with its two neighbouring solids. In rev-vdW-DF2's tests of this slab with Cl, CO and an adatom, a finer k-mesh than the energies' moved an energy of adsorption by up to 0.008 eV (0.5%), a wider cell (where the site was the same) by 0.005 eV (0.3%), and more held layers by 0.01 eV (0.7%), where the percentages are of those energies' mean size. The clean slab has no moment in rev-vdW-DF2, but r²SCAN+rVV10 has a magnetic state that is 20 meV an atom lower, which isn't used.", "method": "Plane-wave PAW DFT in our DFT code. rev-vdW-DF2 made the structures and vibrations, from starts that learned potentials proposed, and r²SCAN+rVV10, optB88-vdW and RPBE are single points on those structures. optB88-vdW is close kin to rev-vdW-DF2, so their agreement shows little. RPBE has no dispersion, so it binds large fragments too weakly, to the slab and to each other. A star marks what is adsorbed. Energies are electronic, with no zero-point energy unless they say so. PET-MAD ran with D3 dispersion. The slab is Co48Si48, with its lowest 48 atoms held, in a cell of 1.17 nm² by 25 Å, with a dipole correction. Its k-mesh is 2×2 shifted for structures and 3×3 for energies, which are extrapolated from a Gaussian smearing of 0.2 eV. Each energy had a search for lower electronic states. rev-vdW-DF2's also tested for a magnet, and the other methods have spin only where it found one. In a bond or a structure the slab's atoms are marked (s) and the layer's (l), and z is from the slab's highest atom under the layer alone. Atoms count as bonded within 1.22 times the sum of their covalent radii plus 0.1 Å, and hollows of different stacking aren't told apart. Wavenumbers are with the slab held still, so by the reduced mass the stretch of a bond to one of its atoms is too low, by up to about half where that atom is much the lighter. The layer is held still too, so the stretch of a heavy atom's bond to one of its light atoms can be several times too low. The layer's copies are spectators, and whatever the equation names is added to them. Every structure has that same count, which stay whole on the slab but are arranged anew, and its energy is taken against the layer alone, as its own search arranged it, which needn't be the lowest way. What is added can squeeze the spectators into the rest of a small cell, which can cost more than on a wide face at this coverage. Only a metal atom that is added, bare or in a complex, may bond to spectators, and not if one of its ligands is their like. Any other bond to one counts as another species, and so as another step. Whether such a layer would form, or last at a process's temperature, isn't tested here. Each reactant and product is at its lowest found, in a cell of its own with the whole layer. But SiHCl3* was sought by landing the free molecule, so a lower form may lie behind a barrier. A path may pass through such a form, and the values still count from the given one.", "the_layer_alone_in_rev-vdW-DF2": {"copies_by_their_bonds": {"C to 1 Co (×2); C to 1 Si": 4}}, "search": "The learned potential PET-MAD began 18 scans and 40 guesses with the bonds half made, tried tops in 64 further arrangements of the spectators, and refined the lowest. DFT tried 2 of its lowest paths, and a lower one may exist. Moves between sites, of the spectators too, are taken to be faster than the step.", "known_errors": ["Against 15 barriers of small molecules on Ru, Rh, Ir and NiAl, derived from measurements (three are those of functionals that match molecular beams, one of them RPBE), the mean absolute error was 0.41 eV (46% of the mean size) in rev-vdW-DF2, 0.50 (55%) in r²SCAN+rVV10, 0.35 (39%) in optB88-vdW and 0.16 (18%) in RPBE. On average rev-vdW-DF2 put the 7 from the gas 0.56 eV (77%) too low, the 5 splittings on the surface 0.29 eV (31%) too low and the 3 recombinations 0.28 eV (22%) too high. In rev-vdW-DF2, 29 differences between them of over 0.2 eV (0.87 on average) were 58% off, and 86% had the right sign. So rev-vdW-DF2 missed our pass mark (0.2 eV and 25%, with differences under 50% off and 85% right in sign). RPBE met it. Trends between faces are barely tested. No measured case had a halogen, a precursor or a large ligand, or was on Mo or a silicide.", "That check is of clean faces. Among spectators only two values were checked, water's binding among O on Ru and CO's barrier to burning among O on Rh (with 0.44 of a layer, against the measured 0.5), and the mean absolute error was 0.18 eV (20% of the mean size) in rev-vdW-DF2, 0.33 (37%) in r²SCAN+rVV10, 0.18 (21%) in optB88-vdW and 0.27 (30%) in RPBE. These are too few for a pass.", "A lower arrangement may exist. A fragment that is no step's reactant has seldom had such a start.", "Of 161 random states and tops on covered faces, a search twice as long from another seed found one lower by over 0.1 eV for 29 (18%), by 1.12 eV at most, and only a higher one for 25. It found one for 1 of the 2 that had none.", "In 14 random cases with no spin in the narrower cells, VASP's r²SCAN+rVV10 gave the saddles' heights over their two ends within 0.008 eV of this program's on average (1.0% of their mean size), and 0.04 eV at worst."], "outcome": "The top is a saddle that was converged on DFT's forces, with a negative curvature along its mode. DFT relaxations from its two sides gave the structures before and after it. Those could stop at 0.05 eV/Å, so either may be a shelf and no true minimum.", "top_above_the_reactants_eV": {"covered": {"r²SCAN+rVV10": 0.77, "optB88-vdW": 0.78, "RPBE": 0.75}}, "top_above_the_free_molecule_eV": {"covered": {"r²SCAN+rVV10": -0.36, "optB88-vdW": -0.08, "RPBE": 1.84, "signs": "differ, but only by RPBE's"}, "clean": {"r²SCAN+rVV10": -1.27, "optB88-vdW": -0.98, "RPBE": 0.11}}, "top_above_the_products_eV": {"covered": {"r²SCAN+rVV10": 1.23, "optB88-vdW": 1.12, "RPBE": 0.9}, "clean": {"r²SCAN+rVV10": 0.88, "optB88-vdW": 0.73}}, "reaction_energy_eV": {"covered": {"rev-vdW-DF2": -0.37, "r²SCAN+rVV10": -0.45, "optB88-vdW": -0.34, "RPBE": -0.15, "range": "0.30 eV, 92% of their mean size (0.11 eV without RPBE)", "signs": "agree"}, "clean": {"r²SCAN+rVV10": -0.89, "optB88-vdW": -0.51, "RPBE": -0.68}}, "rise_of_the_top_from_the_clean_face_eV": {"r²SCAN+rVV10": 0.91, "optB88-vdW": 0.89, "RPBE": 1.72, "signs": "agree"}, "entrance": "PET-MAD pressed the molecule through the layer onto the slab and lifted it off in several ways, and DFT relaxed only the highest point of the lowest one or two, with the height of its centre held and springs that keep its bonds from stretching far, which can raise it. A point whose layer then moved by over 0.8 Å is passed over, so the easiest way in may be lower. It lay 4.2 Å from the slab, and at 0.09 eV against the free molecule in rev-vdW-DF2. So no clear barrier over the gas was seen, but the potential may hide one further in.", "rates": {"about": "By transition-state theory, at kT/h over the highest in free energy of the top and the two sides, with no tunnelling, diffusion or count of equivalent paths. Where two fragments meet, a constant is per site, and is to be multiplied by both coverages. The adsorbate's atoms vibrate harmonically on a rigid slab, with imaginary modes and those under 50 cm⁻¹ raised to that, which understates the entropy of what is loosely bound. They leave out the layer's own vibrations and the entropy of its arrangements.", "°C": [200, 300, 400], "forward": {"rev-vdW-DF2_zero_point_change_to_the_top_eV": 0.0, "rev-vdW-DF2_prefactor_over_the_top_at_300_°C_per_s": "4.0e+12", "log10_rate_constant_per_s": {"rev-vdW-DF2": [4.7, 6.1, 7.0], "r²SCAN+rVV10": [4.3, 5.8, 6.8], "optB88-vdW": [4.2, 5.7, 6.7], "RPBE": [4.6, 6.0, 7.0], "range": [0.5, 0.4, 0.3], "range_without_RPBE": [0.5, 0.4, 0.3]}}, "backward": {"rev-vdW-DF2_zero_point_change_to_the_top_eV": -0.02, "rev-vdW-DF2_prefactor_over_the_top_at_300_°C_per_s": "3.2e+12", "log10_rate_constant_per_s": {"rev-vdW-DF2": [0.9, 2.9, 4.3], "r²SCAN+rVV10": [-0.4, 1.9, 3.5], "optB88-vdW": [0.8, 2.8, 4.3], "RPBE": [3.1, 4.7, 5.9], "range": [3.5, 2.8, 2.4], "range_without_RPBE": [1.3, 1.0, 0.8]}}, "from_the_gas": {"about": "Of an ideal gas that is trapped at every collision, and then either leaves or takes this step, on 15 sites a nm². It assumes a free way to where the path begins, which may be a ready hole in the layer, so the real chance may be orders of magnitude lower.", "collisions_per_site_and_s_at_10_Pa": [6900.0, 6300.0, 5800.0], "log10_chance_per_collision_if_the_way_in_is_free": {"rev-vdW-DF2": [-3.6, -3.8, -3.8], "r²SCAN+rVV10": [-1.3, -1.9, -2.2], "optB88-vdW": [-4.3, -4.3, -4.3], "RPBE": [-24.8, -21.2, -18.7], "range": [23.5, 19.3, 16.5], "range_without_RPBE": [3.0, 2.4, 2.1]}}}, "in_rev-vdW-DF2": {"apart": {"SiHCl3*": "Si to 1 Co and 1 Si; H to 1 Co; Cl to 1 Co", "Cl*": "Cl to 1 Co", "SiHCl2*": "Cl to 1 Co (×2); Si to 3 Co and 1 Si"}, "along_the_path": {"before": {"eV_against_the_top_on_the_structures_mesh": -0.35, "parting_Si2–Cl4_Å": 2.33, "bonded": "Si to 1 Co and 1 Si; H to 1 Co; Cl to 1 Co"}, "top": {"eV_against_the_top_on_the_structures_mesh": 0.0, "parting_Si2–Cl4_Å": 3.02, "bonded": "Si to 1 Co and 1 Si; H to 1 Co; Cl to 1 Co"}, "after": {"eV_against_the_top_on_the_structures_mesh": -0.04, "parting_Si2–Cl4_Å": 3.51, "bonded": "Si to 1 Co and 1 Si; H to 1 Co; Cl to 1 Co"}}, "at_the_top": {"bonds_to_the_slab_Å": {"Si2–Co(s)": [2.31], "Si2–Si(s)": [2.43], "H3–Co(s)": [1.57], "Cl4–Co(s)": [2.23]}, "own_bonds_Å": {"Cl1–Si2": 2.1, "Si2–H3": 1.68, "Si2–Cl5": 2.11}, "bader_charges_e": {"Cl1": -0.71, "Si2": 1.72, "H3": -0.47, "Cl4": -0.55, "Cl5": -0.72}, "work_function_eV": {"the_layer_alone": 4.07, "with_it": 4.69}, "wavenumbers_cm-1": "3i 54 89 103 136 146 171 197 249 261 453 478 495 1128 1686", "to_the_nearest_spectators_Å": ["H3–H(l) 2.06", "Cl1–H(l) 2.21", "Cl5–H(l) 2.37"], "structure_Å": "Cl1 0.00 0.00 3.14; Si2 -1.39 -0.96 1.89; H3 -2.16 0.44 1.37; Cl4 0.99 -2.82 2.00; Cl5 -2.56 -1.61 3.51; Si(s) -1.16 -2.23 -0.17; Co(s) -2.08 -0.05 -0.12; Co(s) 0.97 -3.14 -0.21; H(l) -3.77 1.17 2.44; H(l) 0.34 1.93 2.13; H(l) -3.72 -2.69 1.74"}}, "notes": ["In RPBE the reactant lies above the free molecule at this structure, so barriers and rates from that state mean little there."], "doubts": ["Some of these results are doubtful; see the notes after them."], "notes_on_the_results": {"doubts": ["SiHCl3* on the clean face has a pose 0.54 eV lower in rev-vdW-DF2 that counts as broken, though its Si–H distance is only 1.91 Å, so its energy depends on where a bond is taken to end.", "In rev-vdW-DF2 4 of 5 starts of SiHCl3* on the clean face didn't stay as they were. The lowest of those became SiCl3* + H*, 0.54 eV below the given state, which may be short-lived.", "On PET-MAD 16 of 112 starts of SiHCl3* on the clean face broke up, so it may split as it lands. Its state is only the lowest that stayed whole.", "The way on from there wasn't followed, so the barrier may be too low."]}, "run_times": ["a search for a fragment's layers with the learned potential PET-MAD (176 atoms): 5,891 s on 16 vCPUs (AMD EPYC).", "anneals by molecular dynamics, and relaxations with a learned potential, and not DFT (128 atoms): 136 s on one shared H100.", "relaxations with a learned potential, and not DFT (128 atoms): 2 s on one shared H100.", "rev-vdW-DF2 relaxation of a slab in our DFT code, 5 runs (128 atoms): 121 to 301 s each on 16 vCPUs (AMD EPYC).", "rev-vdW-DF2 single point on a slab in our DFT code, with a search for lower electronic states, 4 runs (128 to 133 atoms): 40 to 891 s each on 16 vCPUs (AMD EPYC, Intel Xeon).", "a search for a fragment's poses with the learned potential PET-MAD (101 atoms): 1,091 s on 16 vCPUs (AMD EPYC).", "a search for a step's saddles with the learned potential PET-MAD, 2 runs (101 to 133 atoms): 1,135 to 1,195 s each on 16 vCPUs (AMD EPYC, Intel Xeon).", "a search for a fragment's poses among spectators with the learned potential PET-MAD (133 atoms): 2,030 s on 16 vCPUs (Intel Xeon).", "rev-vdW-DF2 search for a saddle and its ends in our DFT code, with the learned potential PET-MAD choosing the steps (133 atoms): 1,045 s on 16 vCPUs (AMD EPYC).", "r²SCAN+rVV10 single point on a slab in our DFT code, with a search for lower electronic states, 2 runs (128 to 133 atoms): 206 to 271 s each on 16 vCPUs (AMD EPYC, Intel Xeon).", "optB88-vdW single point on a slab in our DFT code, with a search for lower electronic states, 2 runs (128 to 133 atoms): 79 to 144 s each on 16 vCPUs (AMD EPYC, Intel Xeon).", "RPBE single point on a slab in our DFT code, with a search for lower electronic states, 2 runs (128 to 133 atoms): 55 to 94 s each on 16 vCPUs (AMD EPYC, Intel Xeon).", "rev-vdW-DF2 force constants of an adsorbate by finite differences in our DFT code (133 atoms): 468 s on 16 vCPUs (AMD EPYC)."]}